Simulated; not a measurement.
{"title": "First ligand exchange, on α-cristobalite SiO₂(101) with 4.9 single silanols per nm²: Si(NCO)₄ binds at O–H and loses NCO as HNCO, helped by one H₂O from the gas, which passes the proton on", "sort": "first ligand exchange", "process": "Steps of this sort occur in a precursor's half-cycle of atomic layer deposition. These molecules and this surface are one of many combinations that were calculated for comparison, and need not be a working process.", "equation": "O–H* + Si(NCO)₄ + H₂O → O–Si(NCO)₃* + HNCO + H₂O", "notation": "A star marks what is bound to the surface. NCO is isocyanato. Energies from the gas include the helping molecule's own adsorption.", "surface": "α-cristobalite SiO₂(101) with 4.9 single silanols per nm²", "molecules": ["Si(NCO)₄, tetrakis(isocyanato)silane", "H₂O, water", "HNCO, isocyanic acid"], "series": [{"series": "on α-cristobalite SiO₂(101) with 4.9 single silanols per nm²: SiL₄ binds at O–H and loses L as HL, helped by one H₂O from the gas, which passes the proton on", "what_changes": "the ligand L", "here": "NCO"}, {"series": "on α-cristobalite SiO₂(101) with 4.9 single silanols per nm²: Si(NCO)₄ binds at O–H and loses NCO as HNCO, with or without a helper, whose own adsorption counts in energies from the gas", "what_changes": "the helping molecule", "here": "one H₂O from the gas, which passes the proton on"}], "method": {"slab": "The slab was cut from the bulk crystal, with two sheets of tetrahedra. Its lowest layers are held at the bulk's places, and their cut bonds are capped with H. Its top was annealed with the learned potential PET-MAD-S 1.6, and r²SCAN+rVV10 then chose among several forms. The cell has r²SCAN+rVV10's own lattice constants. For this record DFT relaxed all but the 40 held atoms of the slab's 112 (Si₃₂H₁₆O₆₄), in a periodic cell of 12.86 by 12.86 Å at 99° (1.63 nm²) that is 27.5 Å high. Any DFT that went into making the slab beforehand, as for its lattice constants, was done in our DFT code, another plane-wave PAW code.", "dft": "Plane-wave PAW DFT in VASP 6.6.1, with a cutoff of 500 eV, the Γ point alone, Gaussian smearing of 0.01 eV and a dipole correction. Each gas is one molecule in a box, at the same cutoff. The PAW datasets are VASP's C_GW_new, H_GW, N_GW_new, O_GW_new and Si, whose projectors are applied in real space on slabs. Structures were converged on r²SCAN+rVV10's own forces, to 0.03 eV/Å unless a doubt says otherwise, by our optimiser, in which a learned potential only chooses the next point. Each energy is then a single point from a fresh start, with its total moment held at a whole number. Where a closed shell on a slab had orbitals that polarise easily, or a narrow gap, a start with opposed moments was tried too, and a triplet if that won, if the gap was narrow or, in r²SCAN+rVV10, if one atom had filled and empty levels close together. A molecule with a small gap was tried at other total moments. Other methods began from r²SCAN+rVV10's moments, and on a slab kept an open shell's total. The lowest state is given, and that search can miss a lower one. The values in HSE06-D3(BJ), rev-vdW-DF2 and RPBE are such single points on r²SCAN+rVV10's structures, and not those methods' own minima or saddles. RPBE has no dispersion term, so can put a state that dispersion binds, as it does a large adsorbed molecule, far too high. Short launches in RPBE start each run, seed its spins, and print the charges of r²SCAN+rVV10's orbitals, which they then hold still. Their energies and forces, of which VASP can warn, aren't used.", "search": "Paths were searched with the potential PET-MAD (PET-MAD-S 1.6, learned from r²SCAN without spin), with D3(BJ) added. From 4 choices of reacting atoms it relaxed 224 poses with the bonds half made, tried to climb from 43 of them to saddles, and drove the bonds from 20 other starts, and found 34 paths, repeats included. A second learned potential made 186 further searches for saddles and relaxed 200 poses of the adsorbed gas. The path that is given began as the second potential's proposal. 9 of the lowest paths were then tried in DFT. The record gives one that runs downhill from the gas if there is one, and otherwise the lowest, preferring those without side reactions. Each saddle has a negative curvature in DFT, and was followed down on both sides. A lower path, or another reaction altogether, may exist. Any barrier between the gas and the path's start wasn't searched for in DFT.", "clusters": "A value “on a cluster” is the slab's in HSE06-D3(BJ), plus the named method's less HSE06-D3(BJ)'s on C4H6N4O6Si2, which is cut from each structure around the reacting atoms, with H on its 3 cut bonds. A gas is its own cluster. Those runs are PySCF's, all-electron and scalar-relativistic (X2C), with density fitting and no counterpoise correction. The functionals are in x2c-TZVPPall with added diffuse functions, and the VV10 and rVV10 terms are evaluated on densities that were converged without them. Whatever the cluster leaves out, such as most of a molecule's binding by dispersion, stays the hybrid's. As a test of the cut, the change from r²SCAN+rVV10 to HSE06-D3(BJ) in the reaction energy differs by 0.12 eV between cluster and slab, or 14% of that value. In six other cases, ωB97M-V's values on a cluster lay a mean 0.07 eV (6%) from its values on the whole slab in our DFT code, mostly binding more, and 0.19 eV (25%) for one adsorption.", "zero_point_terms": "They are harmonic, from the vibrations of 19 atoms at and around the reacting bonds, with all the others held. Each is for r²SCAN+rVV10's own states, and needn't suit a method whose value is between others. DFT's are from central differences of 0.03 Å, which soften the turning of an X–H, so that a free H₂'s or HF's reads up to about 200i cm⁻¹. "}, "known_errors": ["This sort of step missed our check against measurements. Against 4 measured apparent activation energies, of silanes with silica's OH and of water with Al–CH₃, with zero-point terms added, r²SCAN+rVV10 was off by 0.27 eV on average (31% of their mean size), and too low in 2. On the same structures the error was 0.26 eV (30%) in HSE06-D3(BJ), 0.28 eV (33%) in rev-vdW-DF2, 0.48 eV (56%) in RPBE. Of 5 differences over 0.3 eV between those cases, r²SCAN+rVV10 had the right sign in 3, and was off by 0.45 eV (55%) on average. One reference was measured in supercritical CO₂, and one is our slope through two measured rates. No barrier of a metal precursor, or on a nitride, was checked. As a rough test of energies, one molecule's ligand exchanges in r²SCAN+rVV10 released this share of a whole cycle's measured heat, which includes the film's condensation: 72% for Al₂O₃. These checks, and any counts of repeated searches, are from calculations in our DFT code, another code. On our DFT code's structures for 81 cases, VASP's barriers and energies differed from that code's by a mean 0.016 eV in r²SCAN+rVV10 (1.4% of their mean size), by 0.009 eV or less in HSE06-D3(BJ) and RPBE (under 1%), and by 0.031 eV in rev-vdW-DF2 (3%). In the 38 quickest of 64 cases that were repeated whole, r²SCAN+rVV10's values differed by a median 0.013 eV (1%). But three of those searches ended with another path or site, and had values up to fourfold, or 1.5 eV, apart.", "In 97 random steps of this kind, searched with one potential, a second search with twice the tries found a path more than 0.1 eV lower, or one with no barrier, in 16, where barriers averaged 0.9 eV. Three slower ones hadn't ended, and neither search can find a mechanism that wasn't among its routes.", "In our DFT code, a finer k-mesh moved barriers and reaction energies by under 0.01 eV on average (under 1%), and by 0.17 eV at most.", "Energies are electronic ones, extrapolated to no smearing, with no zero-point, thermal or entropy terms and no spin–orbit coupling. They hold for this slab and coverage, and the slab's size wasn't varied for this case."], "doubts": ["Some of these results are doubtful; see the notes after them."], "reacting_bonds": {"site_and_mechanism": "at an OH bonded to one Si, with that group's own hydrogen, with H₂O passing the proton on", "bonds_to_form": ["H102–O126", "H127–N119", "Si113–O98"], "bonds_to_break": ["O126–H127", "O98–H102", "Si113–N119"]}, "outcome": "One saddle was found on the path. The path's largest rise is from the path's end to the products apart.", "values": [{"quantity": "barrier, for a later part of the step", "definition": "The energy of the saddle less that of the adsorbed complex. The path itself starts 0.70 eV above the latter, and no barrier between those two was calculated.", "eV": {"r²SCAN+rVV10": 0.75, "HSE06-D3(BJ)": 0.83, "rev-vdW-DF2": 0.74, "RPBE": 1.35, "ωB97M-V on a cluster": 0.83}, "agreement": "The slab's 3 methods with dispersion span 0.09 eV, or 12% of r²SCAN+rVV10's value.", "zero_point_term_to_add_eV": {"r²SCAN+rVV10": 0.0}}, {"quantity": "saddle's energy from the gas, for a later part of the step", "definition": "The energy of the saddle less that of the reactants apart. It's negative where the saddle lies below the gas's level.", "eV": {"r²SCAN+rVV10": -0.86, "HSE06-D3(BJ)": -0.78, "rev-vdW-DF2": -0.66, "RPBE": 1.13, "ωB97M-V on a cluster": -0.75}, "agreement": "The slab's 3 methods with dispersion agree on the sign, and span 0.20 eV, or 23% of r²SCAN+rVV10's value. RPBE, without dispersion, has the opposite sign to r²SCAN+rVV10.", "zero_point_term_to_add_eV": {"r²SCAN+rVV10": 0.14}}, {"quantity": "reverse barrier, for a part of the step", "definition": "The energy of the saddle less that of the path's end.", "eV": {"r²SCAN+rVV10": 1.01, "HSE06-D3(BJ)": 1.04, "rev-vdW-DF2": 0.94, "RPBE": 1.35, "ωB97M-V on a cluster": 1.12}, "agreement": "The slab's 3 methods with dispersion span 0.10 eV, or 10% of r²SCAN+rVV10's value.", "zero_point_term_to_add_eV": {"r²SCAN+rVV10": 0.02}}, {"quantity": "largest rise", "definition": "Each method's own largest rise from one state to a later one, between the reactants and the products, among the states that it calculated. In r²SCAN+rVV10 it's from the path's end to the products apart.", "eV": {"r²SCAN+rVV10": 1.02, "HSE06-D3(BJ)": 0.89, "rev-vdW-DF2": 0.87, "RPBE": 1.35, "ωB97M-V on a cluster": 0.91}, "agreement": "The slab's 3 methods with dispersion span 0.15 eV, or 15% of r²SCAN+rVV10's value.", "zero_point_term_to_add_eV": {"r²SCAN+rVV10": -0.16}}, {"quantity": "adsorption energy", "definition": "The energy of the adsorbed complex less that of the reactants apart. It's negative where the gas binds, before it reacts. Only places near the reacting sites were searched.", "eV": {"r²SCAN+rVV10": -1.61, "HSE06-D3(BJ)": -1.6, "rev-vdW-DF2": -1.39, "RPBE": -0.22, "ωB97M-V on a cluster": -1.59}, "agreement": "The slab's 3 methods with dispersion agree on the sign, and span 0.22 eV, or 14% of r²SCAN+rVV10's value. RPBE, without dispersion, has the same sign as r²SCAN+rVV10.", "zero_point_term_to_add_eV": {"r²SCAN+rVV10": 0.15}}, {"quantity": "reaction energy", "definition": "The energy of the products apart less that of the reactants apart. It's negative where the step releases energy. The surface after was relaxed from this path's end, and may not be in its lowest form.", "eV": {"r²SCAN+rVV10": -0.85, "HSE06-D3(BJ)": -0.93, "rev-vdW-DF2": -0.73, "RPBE": -0.11, "ωB97M-V on a cluster": -0.96}, "agreement": "The slab's 3 methods with dispersion agree on the sign, and span 0.20 eV, or 24% of r²SCAN+rVV10's value. RPBE, without dispersion, has the same sign as r²SCAN+rVV10.", "zero_point_term_to_add_eV": {"r²SCAN+rVV10": -0.03}}, {"quantity": "reaction energy before anything leaves", "definition": "The energy of the path's end less that of the reactants apart.", "eV": {"r²SCAN+rVV10": -1.87, "HSE06-D3(BJ)": -1.82, "rev-vdW-DF2": -1.6, "RPBE": -0.22, "ωB97M-V on a cluster": -1.87}, "agreement": "The slab's 3 methods with dispersion agree on the sign, and span 0.27 eV, or 14% of r²SCAN+rVV10's value. RPBE, without dispersion, has the same sign as r²SCAN+rVV10.", "zero_point_term_to_add_eV": {"r²SCAN+rVV10": 0.12}}, {"quantity": "desorption energy of what leaves", "definition": "The energy of the products apart less that of the path's end. It includes the surface's relaxation afterwards, and no barrier to it was searched for.", "eV": {"r²SCAN+rVV10": 1.02, "HSE06-D3(BJ)": 0.89, "rev-vdW-DF2": 0.87, "RPBE": 0.11, "ωB97M-V on a cluster": 0.91}, "agreement": "The slab's 3 methods with dispersion agree on the sign, and span 0.15 eV, or 15% of r²SCAN+rVV10's value. RPBE, without dispersion, has the same sign as r²SCAN+rVV10.", "zero_point_term_to_add_eV": {"r²SCAN+rVV10": -0.16}}], "notes": ["A separate search over sites and conformers found no product of this equation alone that lies more than 0.05 eV below this path's.", "No rate is given, since the barrier or the vibrations that were calculated don't support one.", "HSE06-D3(BJ)'s exact exchange is on VASP's coarser grid (PRECFOCK = Fast). "], "states": {"about": "All of these are r²SCAN+rVV10's, unless a key names another method. An atom's number is its place in the cell, and a bonded neighbour is any atom within about 1.3 times the sum of the covalent radii, which at a saddle can be a mere contact. Energies count from the surface before the step, with any arriving gas far away. An imaginary wavenumber is from DFT's curvature along a direction that the optimiser's model gave, so its size is roughly a lower limit. Stiff vibrations are the harmonic ones above 1300 cm⁻¹, of the atoms around the reacting bonds alone. A slab's gap and edges are those of the whole thin slab at its k-points, surface states and underside included, so they aren't the material's own. Where a molecule has no bound empty level, its LUMO is a state of its box. The dipole is the whole cell's, and is positive where its positive end is on top. Bader's charges are from VASP's smooth valence density, in basins that critic2 found, and in tests lay up to 0.23 e from those of our DFT code (about 6% of Si's, and 10% of H's). ", "in_order": [{"state": "the surface before the step", "is": "a minimum", "lengths_Å": {"O98–H102": 0.97}, "stiff_vibrations_per_cm": [3706], "bonded_neighbours_Å": {"O98": "H102 0.97, Si74 1.63", "H102": "O98 0.97"}, "bader_charges_e": {"O98": -1.5, "H102": 0.7}, "gap_eV": {"r²SCAN+rVV10": 6.71, "HSE06-D3(BJ)": 7.75}, "band_edges_from_the_vacuum_eV": {"r²SCAN+rVV10": {"highest_filled": -8.31, "lowest_empty": -1.6}, "HSE06-D3(BJ)": {"highest_filled": -9.2, "lowest_empty": -1.44}}, "dipole_e_Å": -0.1}, {"state": "the first arriving gas", "is": "a molecule of SiC₄N₄O₄", "lengths_Å": {"Si113–N119": 1.68}, "stiff_vibrations_per_cm": [1497, 1502, 1505, 1507, 2376, 2377, 2382, 2441], "bonded_neighbours_Å": {"Si113": "N122 1.68, N125 1.68, N119 1.68, N116 1.69", "N119": "C118 1.20, Si113 1.68"}, "bader_charges_e": {"Si113": 3.19, "N119": -1.76}, "homo_lumo_gap_eV": {"r²SCAN+rVV10": 6.77, "HSE06-D3(BJ)": 7.72}}, {"state": "the second arriving gas", "is": "a molecule of H₂O", "lengths_Å": {"O126–H127": 0.96}, "stiff_vibrations_per_cm": [1629, 3778, 3882], "bonded_neighbours_Å": {"O126": "H127 0.96, H128 0.96", "H127": "O126 0.96"}, "bader_charges_e": {"O126": -1.25, "H127": 0.62}, "homo_lumo_gap_eV": {"r²SCAN+rVV10": 7.19, "HSE06-D3(BJ)": 7.95}}, {"state": "the adsorbed complex", "is": "a minimum off the path, the lowest that was found with the gas whole, which may lie at another site", "energy_eV": -1.61, "lengths_Å": {"H127–N119": 6.75, "O126–H127": 0.99, "Si113–N119": 1.69, "H127–O97": 1.75, "O126–H109": 1.76}, "bonded_neighbours_Å": {"O97": "H101 0.97, Si73 1.64", "H109": "O105 0.98", "Si113": "N122 1.69, N116 1.69, N119 1.69, N125 1.70", "N119": "C118 1.20, Si113 1.69", "O126": "H128 0.96, H127 0.99", "H127": "O126 0.99"}, "bader_charges_e": {"O97": -1.48, "H109": 0.7, "Si113": 3.18, "N119": -1.75, "O126": -1.33, "H127": 0.69, "sum over the atoms from the gas": 0.03}, "gap_eV": {"r²SCAN+rVV10": 6.28, "HSE06-D3(BJ)": 7.39}, "dipole_e_Å": 0.35}, {"state": "the path's start", "is": "a minimum", "energy_eV": -0.91, "lengths_Å": {"H102–O126": 1.03, "H127–N119": 1.66, "Si113–O98": 1.74, "O126–H127": 1.01, "O98–H102": 3.06, "Si113–N119": 1.85}}, {"state": "the saddle", "is": "a saddle", "energy_eV": -0.86, "lengths_Å": {"H102–O126": 1.03, "H127–N119": 1.59, "Si113–O98": 1.71, "O126–H127": 1.03, "O98–H102": 3.25, "Si113–N119": 1.93}, "angles_deg": {"H127–O126–H102": 110, "O98–H102–O126": 86, "O126–H127–N119": 166, "Si113–N119–H127": 109, "H102–O98–Si113": 97, "N119–Si113–O98": 83}, "bonded_neighbours_Å": {"O98": "Si74 1.61, Si113 1.71", "H102": "O126 1.03", "Si113": "O98 1.71, N116 1.73, N122 1.77, N125 1.78, N119 1.93", "N119": "C118 1.20, Si113 1.93", "O126": "H128 1.00, H102 1.03, H127 1.03", "H127": "O126 1.03"}, "bader_charges_e": {"O98": -1.62, "H102": 0.7, "Si113": 3.19, "N119": -1.59, "O126": -1.34, "H127": 0.69}, "gap_eV": {"r²SCAN+rVV10": 5.36, "HSE06-D3(BJ)": 6.28}, "dipole_e_Å": -0.49}, {"state": "the path's end", "is": "a minimum", "energy_eV": -1.87, "lengths_Å": {"H102–O126": 0.97, "H127–N119": 1.03, "Si113–O98": 1.61, "O126–H127": 1.85, "O98–H102": 3.19, "Si113–N119": 4.54}, "bonded_neighbours_Å": {"O98": "Si113 1.61, Si74 1.62", "H102": "O126 0.97", "Si113": "O98 1.61, N116 1.68, N125 1.70, N122 1.71", "N119": "H127 1.03, C118 1.20", "O126": "H102 0.97, H128 0.97", "H127": "N119 1.03"}, "bader_charges_e": {"O98": -1.62, "H102": 0.67, "Si113": 3.19, "N119": -1.44, "O126": -1.32, "H127": 0.59}, "gap_eV": {"r²SCAN+rVV10": 5.91, "HSE06-D3(BJ)": 6.91}, "dipole_e_Å": -0.29}, {"state": "the surface after the step", "is": "a minimum", "lengths_Å": {"Si113–O98": 1.6}, "stiff_vibrations_per_cm": [1467, 1509, 1516, 2354, 2379, 2429], "bonded_neighbours_Å": {"O98": "Si113 1.60, Si74 1.63", "Si113": "O98 1.60, N116 1.67, N125 1.69, N122 1.70"}, "bader_charges_e": {"O98": -1.62, "Si113": 3.2}, "gap_eV": {"r²SCAN+rVV10": 6.55, "HSE06-D3(BJ)": 7.54}, "band_edges_from_the_vacuum_eV": {"r²SCAN+rVV10": {"highest_filled": -7.87, "lowest_empty": -1.32}, "HSE06-D3(BJ)": {"highest_filled": -8.71, "lowest_empty": -1.17}}, "dipole_e_Å": 0.22}, {"state": "the first leaving gas", "is": "a molecule of CHNO", "lengths_Å": {"H127–N119": 1.01}, "stiff_vibrations_per_cm": [1330, 2337, 3650], "bonded_neighbours_Å": {"N119": "H127 1.01, C118 1.21", "H127": "N119 1.01"}, "bader_charges_e": {"N119": -1.45, "H127": 0.53}, "homo_lumo_gap_eV": {"r²SCAN+rVV10": 6.99, "HSE06-D3(BJ)": 7.82}}, {"state": "the second leaving gas", "is": "a molecule of H₂O", "lengths_Å": {"H102–O126": 0.96}, "stiff_vibrations_per_cm": [1634, 3779, 3883], "bonded_neighbours_Å": {"H102": "O126 0.96", "O126": "H128 0.96, H102 0.96"}, "bader_charges_e": {"H102": 0.61, "O126": -1.23}, "homo_lumo_gap_eV": {"r²SCAN+rVV10": 7.2, "HSE06-D3(BJ)": 7.96}}]}, "structures": {"about": "Positions in Å of the reacting groups and the atoms that hold them, with the vacuum along +z. The slab is periodic in its plane, so two bonded atoms may be printed a cell apart. The minima and saddles are r²SCAN+rVV10's.", "the path's start": "Si74 1.24 10.51 12.47; O98 1.25 10.96 14.01; H102 3.58 12.70 14.97; Si113 0.97 10.16 15.53; O114 4.94 9.86 16.07; C115 3.78 9.73 15.86; N116 2.62 9.62 15.63; O117 -1.20 13.31 16.20; C118 -0.28 12.57 16.19; N119 0.69 11.87 16.18; O120 0.79 9.72 19.51; C121 0.70 9.66 18.34; N122 0.57 9.54 17.16; O123 -2.03 7.69 15.37; C124 -1.13 8.40 15.13; N125 -0.22 9.11 14.80; O126 2.87 13.24 15.48; H127 2.12 12.63 15.80; H128 2.38 13.91 14.90", "the saddle": "Si74 1.21 10.49 12.50; O98 1.15 10.98 14.03; H102 3.72 12.72 14.99; Si113 0.82 10.24 15.53; O114 4.75 9.85 16.18; C115 3.57 9.77 16.06; N116 2.39 9.68 15.96; O117 -0.84 13.75 16.06; C118 -0.03 12.89 16.12; N119 0.84 12.06 16.16; O120 -0.62 10.54 19.24; C121 -0.33 10.25 18.14; N122 -0.08 9.90 17.02; O123 -1.97 7.62 15.26; C124 -1.02 8.28 15.03; N125 -0.05 8.91 14.73; O126 3.04 13.29 15.51; H127 2.26 12.71 15.84; H128 2.56 13.96 14.93", "the path's end": "Si74 1.22 10.54 12.36; O98 1.24 11.05 13.90; H102 3.56 12.68 15.35; Si113 0.73 10.52 15.32; O114 4.28 10.34 16.85; C115 3.14 10.25 16.59; N116 1.97 10.11 16.38; O117 -0.70 14.99 16.54; C118 0.29 14.65 17.08; N119 1.26 14.34 17.72; O120 -2.51 12.54 15.85; C121 -1.43 12.09 15.91; N122 -0.31 11.68 16.02; O123 -2.04 7.69 15.48; C124 -1.14 8.40 15.30; N125 -0.19 9.10 15.08; O126 2.76 13.03 15.79; H127 2.04 13.83 17.29; H128 2.33 13.61 15.14"}, "notes_on_the_results": {"doubts": ["The path's start lies 0.70 eV above the adsorbed complex. No path up to it was converged, so a higher saddle may lie there. Or a much easier way may start from that complex.", "At the path's start O98–H102 parted already. No saddle was located for that, and one may lie higher."]}, "run_times": ["search for the step's paths with the learned potential PET-MAD and D3(BJ) (128 atoms): 12,658 s on 16 vCPUs (AMD EPYC).", "first guesses at the step's saddles with the learned potential PET-MAD and D3(BJ) (128 atoms): 580 s on 16 vCPUs (AMD EPYC).", "searches for saddles and their ends with a learned potential, and not DFT, 3 runs (128 atoms): 50 to 578 s each on one shared H100.", "relaxations with a learned potential, and not DFT, 2 runs (121 to 128 atoms): 69 to 85 s each on one shared H100.", "checks of the proposed structures with the learned potential PET-MAD and D3(BJ), 2 runs (128 atoms): 42 to 401 s each on 8 vCPUs (AMD EPYC).", "search for the lowest product with the learned potential PET-MAD and D3(BJ) (128 atoms): 436 s on 16 vCPUs (Intel Xeon).", "single points of a molecule or a capped cluster in HSE06-D3(BJ), ωB97M-V, r²SCAN+rVV10, in a triple-zeta basis, in PySCF, 4 runs (3 to 6 atoms): 8 to 32 s each on 8 vCPUs (AMD EPYC, Intel Xeon).", "single points of a molecule or a capped cluster in HSE06-D3(BJ), ωB97M-V, r²SCAN+rVV10, in a triple-zeta basis, in PySCF, 5 runs (13 to 22 atoms): 99 to 225 s each on 16 vCPUs (AMD EPYC, Intel Xeon)."]}